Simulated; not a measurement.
{"formula": "Sc4NiRu3", "space_group": "P4/mmm", "property": "orbital make-up of the electronic states", "method": {"name": "r²SCAN, with Löwdin's projections of the states", "program": "our DFT code", "known_error": "In our tests on 61 crystals, our DFT code and VASP agreed within 0.05 eV on a centre and 1 point on a share nine times in ten, but another choice of orbitals often changes a share by 10 to 60% of itself, and typically moves a centre by 0.1 eV, or by 0.3 for an early metal's d and 0.7 for a metal's p."}, "notes": ["Our DFT code projects the states on free atoms' orbitals, made orthogonal by Löwdin's method, and our own script averages over energy, so counts and shares are approximate.", "A shell's centre is the mean energy of the middle 80% of its filled states, over all its element's atoms, and its marks are the means around their 10% and 90% points. Its count includes its share of the bonds, so a formally empty shell has one too.", "Energies are from the Fermi level, and states are counted down to −12 eV, or −17 for Sc 3d. A shell may have gaps between its marks, so its centre is a mean and needn't be a level. Weight in a distant band can pull a mark far out, and the centre too.", "Densities of states are of both spins, and are converged to about 5%, except beside narrow peaks and in dips. Those at the Fermi level are averaged over about 0.1 eV, so beside a steep edge they take in its tail.", "The rest of the states lies in shells that aren't named, such as most elements' outer s, or in no orbital, as between the atoms. Most metals' empty p shells aren't projected on, so their neighbours' counts and shares take in part of that weight.", "The d shell of Sc is wide enough to take in part of the neighbours' states, so its weight in the filled states and at the Fermi level can be too high."], "caution": "The crystal's structure or ground state is in some doubt; see the notes after the results.", "structure": {"cell": {"a": 4.497, "c": 6.368}, "sites": [["Sc", "4i", 0, 0.5, 0.2516], ["Ni", "1a", 0, 0, 0], ["Ru", "1b", 0, 0, 0.5], ["Ru", "1c", 0.5, 0.5, 0], ["Ru", "1d", 0.5, 0.5, 0.5]], "relaxed_in": "r²SCAN", "starting_structure": "a calculated one from the Alexandria database"}, "values": {"filled_shells": {"Sc 3d": {"electrons_per_atom": 1.8, "centre_eV": -1.88, "lower_mark_eV": -3.3, "upper_mark_eV": -0.4}, "Ni 3d": {"electrons_per_atom": 8.9, "centre_eV": -1.91, "lower_mark_eV": -2.8, "upper_mark_eV": -1.0}, "Ru 4d": {"electrons_per_atom": 7.6, "centre_eV": -1.76, "lower_mark_eV": -3.1, "upper_mark_eV": -0.6}}, "states_at_the_fermi_level_per_eV_per_atom": 0.43, "mean_states_per_eV_per_atom_in_ranges_from_the_fermi_level": {"−1.5 to 0 eV": 1.37, "−0.3 to 0 eV": 0.58, "0 to 0.3 eV": 0.42, "0 to 1.5 eV": 0.4}, "shares_at_the_fermi_level_percent": {"Sc 3d": 41, "Ru 4d": 25, "Ni 3d": 6, "the rest": 27}, "states_at_the_fermi_level_per_eV_per_atom_of_its_element": {"Sc 3d": 0.35, "Ni 3d": 0.22, "Ru 4d": 0.29}}, "ground_state": {"method": "r²SCAN", "program": "our DFT code", "energy_above_hull_meV_per_atom": 0, "magnetic_order": "antiferromagnetic"}, "notes_on_the_results": {"notes": ["Within 1.5 eV of the Fermi level the density of states, per eV and atom and averaged over about 0.1 eV, is highest (2.17) at −1.30 eV. Within 1.5 eV of the Fermi level it is lowest (0.27) at +0.50 eV.", "The remaining notes are on the crystal's structure and ground state.", "DFT often gives a metal weak moments that the real one lacks, so this one's may not be real."]}, "run_times": {"this_property": ["Our DFT code, r²SCAN single point with density of states (16 atoms, 6×6×6 k-mesh, 11×11×11 k-mesh for the density of states, spin-polarised): 58 s on 16 vCPUs (AMD EPYC)."]}}